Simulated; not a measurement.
{"formula": "ZrTiCo", "space_group": "Imma", "property": "Bader charges", "method": {"name": "r²SCAN, with Bader's analysis of the density", "program": "our DFT code", "known_error": "In our tests on over 100 crystals, our DFT code's and VASP's mean charges of an element differed by 0.01 e in the median, and by about 0.3 e at most, in perchlorates, where our DFT code's match a calculation with all the electrons."}, "notes": ["A Bader charge is not an oxidation state: in a salt it's usually smaller, and in an alloy it also counts how the atoms share the space.", "Our own script averages the atoms' charges, and gives any maximum of the density on a bond between two like atoms of a non-metal or metalloid to those atoms.", "Electrons between the atoms, as in an electride, count as an atom's unless the density has a maximum there.", "The remaining notes are on the crystal's structure and ground state.", "r²SCAN puts the magnetic metals Cr, Fe and Co too low in energy beside many of their compounds, so one that has been made can seem unstable, most of all where that element is among its competing phases."], "caution": "The crystal's structure or ground state is in some doubt; see the notes after the results.", "values": {"mean_charges_e": {"Zr": 1.06, "Ti": 0.67, "Co": -1.74}, "mean_basin_volumes_Å3": {"Zr": 16.1, "Ti": 12.9, "Co": 19.4}}, "structure": {"cell": {"a": 5.31, "b": 5.46, "c": 6.674}, "sites": [["Zr", "4e", 0, 0.25, 0.609], ["Ti", "4a", 0, 0, 0], ["Co", "4c", 0.25, 0.25, 0.25]], "relaxed_in": "r²SCAN", "starting_structure": "a calculated one from the Alexandria database"}, "ground_state": {"method": "r²SCAN", "program": "our DFT code", "energy_above_hull_meV_per_atom": 62, "magnetic_order": "antiferromagnetic", "kind_of_order_is_decided_in_this_method": false}, "notes_on_the_results": {"notes": ["The remaining notes are on the crystal's structure and ground state.", "The magnetic order is undecided, since the lowest states are too close to rank with confidence. DFT often gives a metal weak moments that the real one lacks, so this one's may not be real."]}, "run_times": {"this_property": ["Our DFT code, r²SCAN single point with Bader charges (12 atoms, 504 k-points, spin-polarised): 43 s on 16 vCPUs (Intel Xeon)."]}}